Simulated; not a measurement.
{"title": "Infrared bands before and after a step. H* + H* → H₂(g), with both atoms from the first of two neighbouring top atoms that aren't dimerised (SiH–H and SiH–H) on H-covered Ge(001)-2×1, with its top layer of Si", "sort": "recombinative desorption", "process": "epitaxy on Ge from the vapour, or its doping, pretreatment or contamination", "equation": "H* + H* → H₂(g)", "surface": "H-covered Ge(001)-2×1, with its top layer of Si: rows of dimers, of which one in eight is opened into two units like those of the dihydride. Each dangling bond bears H. The site is two neighbouring top atoms that aren't dimerised (Si and Si), which each bear H. Each also has an outer H. In this step both atoms leave the first. A later move of H from the second, which would give a monohydride dimer, wasn't sought. In the equation, * marks a group on the surface.", "series": [{"series": "recombinative desorption, as the site changes (reaction: H* + H* → H₂(g); crystal: Ge; face: (001)-2×1; cover of the other sites: H; top layers: with its top layer of Si)", "what_changes": "the site", "here": "with both atoms from the first of two neighbouring top atoms that aren't dimerised (SiH–H and SiH–H)"}, {"series": "recombinative desorption, as the top layers change (reaction: H* + H* → H₂(g); crystal: Ge; face: (001)-2×1; cover of the other sites: H; site: two neighbouring top atoms that aren't dimerised, of which only the first reacts)", "what_changes": "the top layers", "here": "with its top layer of Si, with both atoms from the first of two neighbouring top atoms that aren't dimerised (SiH–H and SiH–H)"}, {"series": "recombinative desorption, as the reaction changes (crystal: Ge; face: (001)-2×1; cover of the other sites: H; site: two neighbouring top atoms that aren't dimerised, of which only the first reacts; top layers: with its top layer of Si)", "what_changes": "the reaction", "here": "H* + H* → H₂(g), with both atoms from the first of two neighbouring top atoms that aren't dimerised (SiH–H and SiH–H)"}], "method": {"structures": "The slab has 7 atomic layers, and was built at the bulk's r²SCAN+rVV10 lattice constants. Its lowest two layers are held, as is the underside's ending of H. The top's reconstruction and cover were chosen, and weren't tested against others. A learned potential (or in a few steps a rule) proposed the step's product, and r²SCAN+rVV10 in our DFT code relaxed it and the surface before the step. Lower forms may exist. The periodic cell is 16.00 by 16.00 Å at 90°, with about 10 Å of vacuum along z. For this record each method relaxed all but the 64 held atoms again, in that same cell, by our quasi-Newton optimiser on VASP's forces, to 0.015 eV/Å unless a doubt says otherwise.", "dft": "Plane-wave PAW DFT in VASP 6.6.1, with a cutoff of 520 eV, the single k-point (0.25, 0.25), Gaussian smearing of 0.02 eV, a dipole correction, and no spin unless a note says so. The slab's Ge has no semicore shells, but for some or all of the atoms that move. A value is r²SCAN+rVV10's unless it names another method.", "vibrations": "Each method's force constants are from central differences of its forces, at ±0.03 Å, or ±0.015 Å for an H on C, N, O, F or another H. Only the atoms whose positions are listed move: the added and the reacting groups, some other groups whose bond to H the step stretches, shortens or turns, and some of the atoms that hold them. The others are held in place, and atoms that a translation of the slab relates share their constants.", "bands": "A band gathers nearby modes with one assignment, and gives their summed intensity and their mean wavenumber, weighted by the intensities of r²SCAN+rVV10's modes. Another method's modes, and those with every moving H replaced by D, are matched by overlap, and left out where that is poor. Modes under 300 cm⁻¹ aren't given, nor the slab's own, nor most that are dark because like groups move out of phase. A band's coupling is the kinetic energy that the held neighbours would have as free masses, as a share of its own. It's stated from 4%, where the band is less sure, and the band is left out from 8%, or from 30% for a ligand's own motion. Some that are given still lie among the slab's own phonons, and would mix with them.", "assignments": "Our code makes the assignments, by each bond's share of the potential energy and the bends' kinetic energies. Shares are rough for bends, and for bonds in a ring or a bridge, so a name with a share under half is unsure too. “On” lists a group's bonded neighbours, and a dash says nothing of a bond's order. Symmetric and antisymmetric compare a bridge's bonds to like atoms, and otherwise the like bonds of the atom that is named first. A force constant is the Cartesian one between the bond's two atoms, along the bond, and not a valence one.", "intensities": "An intensity is the usual double-harmonic one, per mole of cells, for only the named directions of the field. The normal one is from the slope of the whole cell's dipole, so it includes the slab's screening, and is that for a field in the vacuum. That slope is found from the forces in fields of ±0.1 V/Å. The in-plane one sums both directions, from PBEsol's Born charges by perturbation theory, with no dipole correction. These are rough on so few k-points, and what their sum misses zero by is taken off the slab's own heavy atoms. ", "anharmonicity": "“With anharmonicity” is an estimate for stretches of H, which takes each bond as a Morse oscillator whose exponent is from DFT's forces at ±0.06 Å, with one exponent for all of a carbon's H. It's rough for hydrogen-bonded groups."}, "known_errors": ["Against 31 measured bands of groups on semiconductors, r²SCAN+rVV10's wavenumbers (with anharmonicity for stretches of H, and otherwise harmonic) are a median 0.6% off, or 12 cm⁻¹, with 12 too high. 30 are within 6%, and the worst is 7% off. Of 23 differences of 20 cm⁻¹ or more between like bands, 23 have the right sign, and their median error is 30%. That passed our marks, which were a median of 2.5%, nine in ten within 6%, four signs in five, and differences to 50%.", "Intensities weren't checked on surfaces. In 21 measured bands of 8 small gases, r²SCAN+rVV10's are a median 18% off, and lie between 0.7 and 1.6 times the measured ones, which are themselves unsure by 10 to 20%.", "The former's intensities of over 10 km/mol changed by a median of under 1% (at most 87%).", "The former's intensities of over 10 km/mol changed by a median 3% (at most 25%).", "Wavenumbers are unscaled, and are for this one structure at rest, with its periodic images moving in phase. Overtones, Fermi resonances, line widths, temperature, other conformers and sites, and coupling to groups that are held are all left out."], "before_the_step": {"moving_atoms": "Si₂H₄", "modes_given": "12 of 18", "bands": [{"assignment": "Si–H stretch of SiH₂ on two Ge", "at": "Si11 Si12", "modes": 4, "harmonic_per_cm": {"r²SCAN+rVV10": 2168, "rev-vdW-DF2": 2094, "PBEsol": 2096}, "range_per_cm": [2155, 2202], "by_field_per_cm": {"normal": 2181, "in_plane": 2167}, "with_anharmonicity_per_cm": 2089, "harmonic_with_D_per_cm": 1558, "bond_Å": {"r²SCAN+rVV10": 1.49, "rev-vdW-DF2": 1.502, "PBEsol": 1.506}, "force_constant_eV_per_Å2": 16.2}, {"assignment": "scissor of SiH₂ on two Ge", "at": "Si11 Si12", "modes": 2, "harmonic_per_cm": {"r²SCAN+rVV10": 909, "rev-vdW-DF2": 877, "PBEsol": 854}, "range_per_cm": [897, 914], "by_field_per_cm": {"normal": 914, "in_plane": 897}, "harmonic_with_D_per_cm": 655}, {"assignment": "wag of SiH₂ on two Ge", "at": "Si11 Si12", "modes": 2, "harmonic_per_cm": {"r²SCAN+rVV10": 660, "rev-vdW-DF2": 623, "PBEsol": 619}, "range_per_cm": [648, 660], "harmonic_with_D_per_cm": 497, "normal_intensity_km_per_mol": {"r²SCAN+rVV10": 0.0, "rev-vdW-DF2": 0.0, "PBEsol": 0.0}}, {"assignment": "twist of SiH₂ on two Ge", "at": "Si11 Si12", "modes": 2, "harmonic_per_cm": {"r²SCAN+rVV10": 602, "rev-vdW-DF2": 567, "PBEsol": 572}, "harmonic_with_D_per_cm": 427, "normal_intensity_km_per_mol": {"r²SCAN+rVV10": 0.0, "rev-vdW-DF2": 0.0, "PBEsol": 0.0}}, {"assignment": "rock of SiH₂ on two Ge", "at": "Si11 Si12", "modes": 2, "harmonic_per_cm": {"r²SCAN+rVV10": 367, "rev-vdW-DF2": 353, "PBEsol": 348}, "range_per_cm": [367, 401], "harmonic_with_D_per_cm": 292, "normal_intensity_km_per_mol": {"r²SCAN+rVV10": 0.0, "rev-vdW-DF2": 0.0, "PBEsol": 0.0}}], "agreement": "rev-vdW-DF2's wavenumbers lie a mean 4.4% below r²SCAN+rVV10's, and it agrees on the order of 1 of 1 pair of bands 20 to 200 cm⁻¹ apart. PBEsol's wavenumbers lie a mean 5.1% below r²SCAN+rVV10's, and it agrees on the order of 1 of 1 pair of bands 20 to 200 cm⁻¹ apart.", "positions_Å": "Si11 7.89 8.00 14.18; Si12 12.11 8.00 14.18; H145 6.51 8.00 14.74; H146 13.49 8.00 14.74; H161 8.84 8.00 15.32; H162 11.16 8.00 15.32"}, "after_the_step": {"moving_atoms": "SiH₂", "modes_given": "6 of 9", "bands": [{"assignment": "Si–H stretch of SiH on two Ge", "at": "Si12", "modes": 1, "harmonic_per_cm": {"r²SCAN+rVV10": 2165, "rev-vdW-DF2": 2078, "PBEsol": 2094}, "with_anharmonicity_per_cm": 2084, "harmonic_with_D_per_cm": 1558, "in_plane_intensity_km_per_mol": {"PBEsol": 1.1}, "bond_Å": {"r²SCAN+rVV10": 1.492, "rev-vdW-DF2": 1.506, "PBEsol": 1.507}, "force_constant_eV_per_Å2": 16.4}, {"assignment": "antisymmetric stretch of H on two Si", "at": "H162", "modes": 1, "harmonic_per_cm": {"r²SCAN+rVV10": 1618, "rev-vdW-DF2": 1554, "PBEsol": 1602}, "harmonic_with_D_per_cm": 1152}, {"assignment": "bend of H on two Si", "at": "H162", "share_percent": 50, "mixed_with": "bend of SiH on two Ge (48%)", "modes": 1, "harmonic_per_cm": {"r²SCAN+rVV10": 770, "rev-vdW-DF2": 738, "PBEsol": 724}, "harmonic_with_D_per_cm": 567, "normal_intensity_km_per_mol": {"r²SCAN+rVV10": 1.8, "rev-vdW-DF2": 2.1, "PBEsol": 1.2}, "in_plane_intensity_km_per_mol": {"PBEsol": 0.6}}, {"assignment": "bend of SiH on two Ge", "at": "Si12", "modes": 1, "harmonic_per_cm": {"r²SCAN+rVV10": 642, "rev-vdW-DF2": 606, "PBEsol": 600}, "harmonic_with_D_per_cm": 484, "normal_intensity_km_per_mol": {"r²SCAN+rVV10": 0.0, "rev-vdW-DF2": 0.0, "PBEsol": 0.0}}, {"assignment": "bend of H on two Si", "at": "H162", "modes": 1, "harmonic_per_cm": {"r²SCAN+rVV10": 565, "rev-vdW-DF2": 535, "PBEsol": 511}, "harmonic_with_D_per_cm": 400, "normal_intensity_km_per_mol": {"r²SCAN+rVV10": 0.0, "rev-vdW-DF2": 0.0, "PBEsol": 0.0}}, {"assignment": "bend of SiH on two Ge", "at": "Si12", "share_percent": 55, "mixed_with": "bend of H on two Si (45%)", "modes": 1, "harmonic_per_cm": {"r²SCAN+rVV10": 397, "rev-vdW-DF2": 361, "PBEsol": 385}, "harmonic_with_D_per_cm": 285, "normal_intensity_km_per_mol": {"r²SCAN+rVV10": 0.0, "rev-vdW-DF2": 0.0, "PBEsol": 0.0}}], "agreement": "rev-vdW-DF2's wavenumbers lie a mean 5.4% below r²SCAN+rVV10's, and it agrees on the order of 3 of 3 pairs of bands 20 to 200 cm⁻¹ apart. PBEsol's wavenumbers lie a mean 4.9% below r²SCAN+rVV10's, and it agrees on the order of 3 of 3 pairs of bands 20 to 200 cm⁻¹ apart.", "positions_Å": "Si12 11.57 8.00 14.04; H146 12.14 8.00 15.42; H162 10.01 8.00 14.47"}, "difference_spectrum": {"about": "r²SCAN+rVV10's harmonic spectrum of the moving groups alone, after the step less before, for a field along the normal, with Gaussian lines 20 cm⁻¹ wide at half height. These are its largest peaks above 980 cm⁻¹ that come from the bands given, each as the km/mol of one line of the same height. A band that only shifts makes a loss beside a gain, though one of the two can be too low or too weak to be listed. Gases aren't included. Nor are any groups that were held, whose intensities can change by as much or more, as an adsorbate screens or turns them.", "peaks": [{"per_cm": 2202, "mostly": "Si–H stretch of SiH₂ on two Ge"}, {"per_cm": 2169, "mostly": "Si–H stretch of SiH on two Ge"}, {"per_cm": 2151, "mostly": "Si–H stretch of SiH₂ on two Ge"}, {"per_cm": 1618, "mostly": "antisymmetric stretch of H on two Si"}], "held_groups": "By PBEsol's forces in fields of ±0.1 V/Å, and with each bond as a local mode, the held bonds' stretches' summed normal intensity goes from 212 to 206 km/mol for 14 Si–H."}, "run_times": ["r²SCAN+rVV10 relaxation in VASP, after a rough warm-up in PBEsol, 2 runs (160 to 162 atoms): 1,018 to 1,224 s each on 32 vCPUs (AMD EPYC).", "r²SCAN+rVV10 force constants and dipole derivatives by finite differences in VASP, after a rough warm-up in PBEsol, 3 runs (160 to 162 atoms): 4,653 to 9,136 s each on 32 vCPUs (AMD EPYC, Intel Xeon).", "r²SCAN+rVV10 forces in two fields along the normal in VASP, after a rough warm-up in PBEsol, 2 runs (160 to 162 atoms): 1,162 to 1,617 s each on 32 vCPUs (AMD EPYC).", "rev-vdW-DF2 relaxation in VASP, after a rough warm-up in PBEsol, 2 runs (160 to 162 atoms): 1,346 to 2,041 s each on 16 vCPUs (AMD EPYC).", "rev-vdW-DF2 force constants and dipole derivatives by finite differences in VASP, after a rough warm-up in PBEsol, 2 runs (160 to 162 atoms): 5,423 to 11,322 s each on 16 vCPUs (Intel Xeon).", "rev-vdW-DF2 forces in two fields along the normal in VASP, after a rough warm-up in PBEsol, 2 runs (160 to 162 atoms): 1,144 to 1,146 s each on 16 vCPUs (AMD EPYC).", "PBEsol relaxation in VASP, after a rough warm-up in PBEsol, 2 runs (160 to 162 atoms): 748 to 1,106 s each on 16 vCPUs (AMD EPYC, Intel Xeon).", "PBEsol force constants and dipole derivatives by finite differences in VASP, after a rough warm-up in PBEsol, 2 runs (160 to 162 atoms): 3,450 to 9,594 s each on 16 vCPUs (AMD EPYC).", "PBEsol Born charges by perturbation theory in VASP, after a rough warm-up in PBEsol, 2 runs (160 to 162 atoms): 1,821 to 2,327 s each on 16 vCPUs (AMD EPYC, Intel Xeon).", "PBEsol forces in two fields along the normal in VASP, after a rough warm-up in PBEsol, 2 runs (160 to 162 atoms): 554 to 888 s each on 16 vCPUs (AMD EPYC)."]}